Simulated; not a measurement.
{"formula": "Ca2Ir3", "space_group": "Immm", "property": "magnetic ground state among collinear orders", "method": {"name": "r²SCAN", "program": "dft", "known_error": "On metals with no moment on V to Ni or in an f shell in our tests, it told rightly whether a magnet has a net moment or is an antiferromagnet in 4 of 7, gave moments to 7 of 18 that have no magnetic order, and made weak magnets' moments several times too large. Its competing phases and elements may have used any of our builds. Put on one zero, their energies agreed within 0.13 meV per atom in nine of ten, but about one magnetic run in fifty ended in another state."}, "notes": ["The moments are spins alone, and a site's is that within a sphere whose radius is about 0.4 of its atom's shortest bond.", "A label such as Ir1 counts that element's sites, in the structure's order.", "The values with spin–orbit coupling rest on a further run, with no atom moved and the spins started along c. All the others leave it out.", "The magnetic orders were compared without spin–orbit coupling, which is strong on Ir, and can change which is lowest.", "r²SCAN can give a metal moments that are too large, or that the real one lacks, and can choose the wrong order."], "caution": "Some of these results are doubtful; see the notes after them.", "structure": {"cell": {"a": 4.396, "b": 5.171, "c": 9.036}, "sites": [["Ca", "4i", 0, 0, 0.3012], ["Ir", "2b", 0, 0.5, 0.5], ["Ir", "4g", 0, 0.2637, 0]], "relaxed_in": "r²SCAN", "starting_structure": "a calculated one from the Alexandria database"}, "values": {"magnetic_order": "antiferromagnetic", "kind_of_order_is_decided_in_this_method": true, "net_moment_μB_per_formula_unit": 0.0, "site_moments_μB": {"Ir1": [0.55, -0.55], "Ir2": [0.47, -0.47]}, "with_spin_orbit": {"sizes_of_spin_moments_μB": {"Ir": 0.48}}, "without_it_on_the_same_k_points": {"sizes_of_spin_moments_μB": {"Ir": 0.49}}, "list_of_orders": [{"order": "the ground state's order (spins opposed in none of the Ir1–Ir2 pairs at 2.59 Å, none of the Ir2–Ir2 pairs at 2.73 Å, none of the Ir1–Ir1 pairs at 4.40 Å, all of the Ir1–Ir2 pairs at 4.68 Å and none of the Ir1–Ir1 pairs at 5.17 Å)", "energy_meV_per_magnetic_atom": -5.9}, {"order": "parallel spins", "energy_meV_per_magnetic_atom": 0}, {"order": "spins opposed in half of the Ir1–Ir2 pairs at 2.59 Å, none of the Ir2–Ir2 pairs at 2.73 Å, all of the Ir1–Ir1 pairs at 4.40 Å, half of the Ir1–Ir2 pairs at 4.68 Å and none of the Ir1–Ir1 pairs at 5.17 Å (0.3 μB on Ir)", "energy_meV_per_magnetic_atom": 34}]}, "ground_state": {"method": "r²SCAN", "program": "dft", "energy_above_hull_meV_per_atom": 54}, "notes_on_the_results": {"notes": ["By their coarse meshes of k-points, the list's energies can be several meV off.", "Spins are parallel out to 4.40 Å, and opposed in all of the Ir1–Ir2 pairs at 4.68 Å and in 2/3 of the Ir2–Ir2 pairs at 5.03 Å. The spins form alternating (001) layers, 4.5 Å apart.", "This is the lowest state found from 12 collinear starts. The list's distances and energies, per Ir, are from rougher runs with fewer k-points, on the structure relaxed from parallel spins. With the two compared states relaxed and with the full k-points, this state lies 5.6 meV per Ir below parallel spins. The list leaves out further states, from +34 up."]}}